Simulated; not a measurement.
{"formula": "Cr2Se3S", "space_group": "P3m1", "property": "orbital make-up of the electronic states", "method": {"name": "r²SCAN+rVV10, with Löwdin's projections of the states", "program": "our DFT code", "known_error": "In our tests on 61 crystals, our DFT code and VASP agreed within 0.05 eV on a centre and 1 point on a share nine times in ten, but another choice of orbitals often changes a share by 10 to 60% of itself, and typically moves a centre by 0.1 eV, or by 0.3 for an early metal's d and 0.7 for a metal's p."}, "notes": ["Our DFT code projects the states on free atoms' orbitals, made orthogonal by Löwdin's method, and our own script averages over energy, so counts and shares are approximate.", "A shell's centre is the mean energy of the middle 80% of its filled states, over all its element's atoms, and its marks are the means around their 10% and 90% points. Its count includes its share of the bonds, so a formally empty shell has one too.", "Energies are from the valence-band top, and states are counted down to −17 eV. A shell may have gaps between its marks, so its centre is a mean and needn't be a level. Weight in a distant band can pull a mark far out, and the centre too.", "The shares of the highest filled and the lowest empty state are means over any states that are degenerate with them. Those within 0.3 eV can differ, since a flatter band nearby can outweigh that state.", "The rest of the states lies in shells that aren't named, such as most elements' outer s, or in no orbital, as between the atoms. Most metals' empty p shells aren't projected on, so their neighbours' counts and shares take in part of that weight.", "These states are calculated without spin–orbit coupling, which would split Se 4p.", "The remaining notes are on the crystal's structure and ground state.", "r²SCAN+rVV10 can choose the wrong magnetic order, or give one to a crystal that really has none."], "caution": "The crystal's structure or ground state is in some doubt; see the notes after the results.", "values": {"filled_shells": {"Cr 3d": {"electrons_per_atom": 5.0, "centre_eV": -2.14, "lower_mark_eV": -5.7, "upper_mark_eV": -0.5}, "Se 4p": {"electrons_per_atom": 4.3, "centre_eV": -2.9, "lower_mark_eV": -5.2, "upper_mark_eV": -0.8}, "S 3p": {"electrons_per_atom": 4.4, "centre_eV": -3.14, "lower_mark_eV": -5.2, "upper_mark_eV": -0.9}}, "shares_within_0.3_eV_of_the_valence_band_top_percent": {"Cr 3d": 51, "Se 4p": 37, "S 3p": 8, "the rest": 4}, "shares_within_0.3_eV_of_the_conduction_band_bottom_percent": {"Cr 3d": 55, "Se 4p": 25, "S 3p": 15, "the rest": 4}, "shares_of_the_highest_filled_state_percent": {"Se 4p": 48, "Cr 3d": 45, "S 3p": 3, "the rest": 4}, "shares_of_the_lowest_empty_state_percent": {"Cr 3d": 57, "Se 4p": 24, "S 3p": 15, "the rest": 4}}, "structure": {"cell": {"a": 3.259, "c": 12.705}, "sites": [["Cr", "1a", 0, 0, 0], ["Cr", "1a", 0, 0, 0.4841], ["Se", "1b", "1/3", "2/3", 0.1244], ["Se", "1b", "1/3", "2/3", 0.8756], ["Se", "1c", "2/3", "1/3", 0.6109], ["S", "1c", "2/3", "1/3", 0.3748]], "relaxed_in": "r²SCAN+rVV10", "starting_structure": "a calculated one from the Open Quantum Materials Database"}, "ground_state": {"method": "r²SCAN+rVV10", "program": "our DFT code", "energy_above_hull_meV_per_atom": 182, "magnetic_order": "antiferromagnetic"}, "notes_on_the_results": {"notes": ["The remaining notes are on the crystal's structure and ground state.", "A non-collinear magnetic order, of which none was calculated, is likely to be lower.", "In its magnetic order, a distortion strains the crystal by up to 0.8% and shifts atoms by up to 0.02 Å, which is averaged out in the structure that is given.", "Calculated moments can open a gap as narrow as this crystal's in one that is really a metal, as r²SCAN's do in TaSe₂, though a real gap may also be wider."]}, "run_times": {"this_property": ["Our DFT code, r²SCAN+rVV10 single point with density of states (24 atoms, 5×5×5 k-mesh, 810-point k-mesh for the density of states, spin-polarised): 4.8 min on 16 vCPUs (AMD EPYC)."]}}